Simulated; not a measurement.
{"formula": "Mg12In5Bi2", "space_group": "C2/m", "property": "orbital make-up of the electronic states", "method": {"name": "r²SCAN, with Löwdin's projections of the states", "program": "our DFT code", "known_error": "In our tests on 61 crystals, our DFT code and VASP agreed within 0.05 eV on a centre and 1 point on a share nine times in ten, but another choice of orbitals often changes a share by 10 to 60% of itself, and typically moves a centre by 0.1 eV, or by 0.3 for an early metal's d and 0.7 for a metal's p."}, "notes": ["Our DFT code projects the states on free atoms' orbitals, made orthogonal by Löwdin's method, and our own script averages over energy, so counts and shares are approximate.", "A shell's centre is the mean energy of the middle 80% of its filled states, over all its element's atoms, and its marks are the means around their 10% and 90% points. Its count includes its share of the bonds, so a formally empty shell has one too.", "Energies are from the Fermi level, and states are counted down to −17 eV. A shell may have gaps between its marks, so its centre is a mean and needn't be a level. Weight in a distant band can pull a mark far out, and the centre too.", "Densities of states are of both spins, and are converged to about 5%, except beside narrow peaks and in dips. Those at the Fermi level are averaged over about 0.1 eV, so beside a steep edge they take in its tail.", "The rest of the states lies in shells that aren't named, such as most elements' outer s, or in no orbital, as between the atoms. Most metals' empty p shells aren't projected on, so their neighbours' counts and shares take in part of that weight.", "These states are calculated without spin–orbit coupling, which would split Bi 6p and In 5p."], "values": {"filled_shells": {"In 5s": {"electrons_per_atom": 1.6, "centre_eV": -5.37, "lower_mark_eV": -7.7, "upper_mark_eV": -1.5}, "In 5p": {"electrons_per_atom": 3.1, "centre_eV": -2.54, "lower_mark_eV": -5.7, "upper_mark_eV": -0.4}, "Bi 6s": {"electrons_per_atom": 1.9, "centre_eV": -11.2, "lower_mark_eV": -11.6, "upper_mark_eV": -6.7}, "Bi 6p": {"electrons_per_atom": 4.4, "centre_eV": -2.79, "lower_mark_eV": -4.9, "upper_mark_eV": -0.7}}, "states_at_the_fermi_level_per_eV_per_atom": 0.39, "mean_states_per_eV_per_atom_in_ranges_from_the_fermi_level": {"−1.5 to 0 eV": 0.41, "−0.3 to 0 eV": 0.44, "0 to 0.3 eV": 0.33, "0 to 1.5 eV": 0.38}, "shares_at_the_fermi_level_percent": {"In 5p": 42, "Bi 6p": 16, "In 5s": 6, "the rest": 36}, "states_at_the_fermi_level_per_eV_per_atom_of_its_element": {"In 5s": 0.088, "In 5p": 0.62, "Bi 6s": 0.015, "Bi 6p": 0.58}}, "structure": {"cell": {"a": 14.352, "b": 9.171, "c": 7.055, "beta": 94.32}, "sites": [["Mg", "4i", 0.1347, 0, 0.3832], ["Mg", "4i", 0.4605, 0, 0.234], ["Mg", "8j", 0.1057, 0.2765, 0.097], ["Mg", "8j", 0.1954, 0.2616, 0.6906], ["In", "2a", 0, 0, 0], ["In", "4i", 0.2404, 0, 0.0257], ["In", "4i", 0.3132, 0, 0.6252], ["Bi", "4h", 0, 0.2332, 0.5]], "relaxed_in": "r²SCAN", "starting_structure": "a calculated one from the Alexandria database"}, "ground_state": {"method": "r²SCAN", "program": "our DFT code", "energy_above_hull_meV_per_atom": 108, "magnetic_order": "none"}, "notes_on_the_results": {"notes": ["Within 1.5 eV of the Fermi level the density of states, per eV and atom and averaged over about 0.1 eV, is highest (0.46) at +1.00 eV. Within 1.5 eV of the Fermi level it is lowest (0.31) at +0.30 eV."]}, "run_times": {"this_property": ["Our DFT code, r²SCAN single point with density of states (19 atoms, 5×5×5 k-mesh, 810-point k-mesh for the density of states): 2.4 min on 16 vCPUs (Intel Xeon)."]}}